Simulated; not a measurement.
{"formula": "Ni2RhIr", "space_group": "I-4m2", "property": "a calculation that gave no result", "of": {"calculation": "magnetocrystalline anisotropy", "settings": {"functional": "r2SCAN", "self-consistent": false}}, "method": {"name": "magnetocrystalline anisotropy, for the crystal as relaxed in r²SCAN", "program": "dft"}, "caution": "The crystal's structure or ground state is in some doubt; see the notes after the results.", "structure": {"cell": {"a": 3.627, "c": 7.465}, "sites": [["Ni", "2a", 0, 0, 0], ["Ni", "2c", 0, 0.5, 0.25], ["Rh", "2b", 0, 0, 0.5], ["Ir", "2d", 0, 0.5, 0.75]], "relaxed_in": "r²SCAN", "starting_structure": "a calculated one from the Alexandria database"}, "ground_state": {"method": "r²SCAN", "program": "dft", "energy_above_hull_meV_per_atom": 24, "magnetic_order": "antiferromagnetic", "kind_of_order_is_decided_in_this_method": false}, "notes_on_the_results": {"notes": ["The anisotropy is not settled, since the spins' response to spin–orbit coupling comes out unstable. An unstable response may be the method's fault, or the calculated collinear order may be no minimum.", "The remaining notes are on the crystal's structure and ground state.", "The magnetic order is undecided, since the lowest states are too close to rank with confidence. DFT often gives a metal weak moments that the real one lacks, so this one's may not be real."]}, "run_times": {"this_calculation": ["r²SCAN single point with force-theorem magnetic anisotropy, stopped by an error, 3 runs (8 atoms, 450 k-points, spin-polarised): 97 s to 2.6 min each on 16 vCPUs (AMD EPYC), summing to 6.2 min."]}}